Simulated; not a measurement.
{"series": "Core levels after adsorption of the hydrides of group 15 on bare NiSi(010), in the setting Pnma, whose b is the shortest axis", "what_changes": "the element", "about": "These values are gathered from the members' own records, and the series may have further members that aren't given here. A pair of members is compared in the methods that have both. The methods disagree on it if two put it in opposite orders, each by more than any stated margin, and it's otherwise too close to tell if one is within that margin. Signs are counted likewise. A percentage is null where the mean size is within the margin. Agreement between methods doesn't show that they're right.", "quantities": [{"quantity": "shift of the named atom's line from the free molecule's, in eV", "methods_and_checks": ["Plane-wave PAW DFT in VASP 6.6.1, as the difference of total energies with and without a core hole, corrected on a surface for the hole's periodic images. Each functional takes the same structure, which r²SCAN+rVV10 in our DFT code relaxed, mostly from a learned potential's proposal. Each element's binding energies are tied to one measured line, so the functionals' agreement on their size shows little, and it's their changes between members that test them. The runs have a frozen core, and on our test molecules r²SCAN's 2p shifts of Al, Si, P and S were on average 6 to 7% larger than all-electron PySCF's, by up to 0.6 eV, and some metals' were off by as large a share or more. A small shift whose initial- and final-state parts nearly cancel can be off by a larger one. A member with unlike atoms of an element gives the sort that its note names. Unless the quantity names an element, that atom can be of another element from one member to the next, as the one that binds comes first. Outside metals each face has its own zero, its vacuum level, so a change of binding energy between faces includes that of their potentials, and spectra wouldn't show it as it stands. Members can differ in their site and coverage, and their own records have the known errors."], "members": [{"member": "NH3", "note": "1s of N in NH3, bonded to 3 H, and to Si of the surface; counted from free NH3's N bonded to 3 H; its sort is unchecked against measurements", "r²SCAN": 0.43, "RPBE": 0.15, "PBEsol": 0.3}, {"member": "PH3", "note": "2p3/2 of P in PH3, bonded to 3 H, and to Ni of the surface; counted from free PH3's P bonded to 3 H; its sort is unchecked against measurements", "r²SCAN": -1.46, "RPBE": -1.67, "PBEsol": -1.52}, {"member": "AsH3", "note": "3d5/2 of As in AsH3, bonded to 3 H, and to Ni of the surface; counted from free AsH3's As bonded to 3 H; its sort is unchecked against measurements", "r²SCAN": -1.57, "RPBE": -1.75, "PBEsol": -1.61}], "agreement": {"margin": 0.1, "all methods": {"on_each_member's_sign": {"agree": 3, "disagree": 0}, "on_each_pair's_order": {"agree": 2, "disagree": 0, "too_close_to_tell": 1}}, "RPBE against r²SCAN": {"on_each_member's_sign": {"agree": 3, "disagree": 0}, "on_each_pair's_order": {"agree": 2, "disagree": 0, "too_close_to_tell": 1}, "mean_difference": -0.223, "mean_absolute_difference_as_percent_of_the_mean_size": 19.4, "mean_absolute_difference_in_changes_between_members_as_percent_of_their_mean_size": 5.0}, "PBEsol against r²SCAN": {"on_each_member's_sign": {"agree": 3, "disagree": 0}, "on_each_pair's_order": {"agree": 2, "disagree": 0, "too_close_to_tell": 1}, "mean_difference": -0.0767, "mean_absolute_difference_as_percent_of_the_mean_size": 6.6, "mean_absolute_difference_in_changes_between_members_as_percent_of_their_mean_size": 4.5}}}, {"quantity": "shift from the substrate's own line, of a surface atom that the species has changed, in eV", "methods_and_checks": ["Plane-wave PAW DFT in VASP 6.6.1, as the difference of total energies with and without a core hole, corrected on a surface for the hole's periodic images. Each functional takes the same structure, which r²SCAN+rVV10 in our DFT code relaxed, mostly from a learned potential's proposal. Each element's binding energies are tied to one measured line, so the functionals' agreement on their size shows little, and it's their changes between members that test them. The runs have a frozen core, and on our test molecules r²SCAN's 2p shifts of Al, Si, P and S were on average 6 to 7% larger than all-electron PySCF's, by up to 0.6 eV, and some metals' were off by as large a share or more. A small shift whose initial- and final-state parts nearly cancel can be off by a larger one. A member with unlike atoms of an element gives the sort that its note names. Unless the quantity names an element, that atom can be of another element from one member to the next, as the one that binds comes first. Outside metals each face has its own zero, its vacuum level, so a change of binding energy between faces includes that of their potentials, and spectra wouldn't show it as it stands. Members can differ in their site and coverage, and their own records have the known errors."], "members": [{"member": "NH3", "note": "2p3/2 of surface Si bonded to 4 Ni and Si, and to N of the species; its sort is unchecked against measurements", "r²SCAN": 0.34, "RPBE": 0.29, "PBEsol": 0.3}, {"member": "PH3", "note": "2p3/2 of surface Ni bonded to 4 Si, and to P of the species; its sort is unchecked against measurements", "r²SCAN": -0.39, "RPBE": -0.38, "PBEsol": -0.38}, {"member": "AsH3", "note": "2p3/2 of surface Ni bonded to 4 Si, and to As of the species; its sort is unchecked against measurements", "r²SCAN": -0.55, "RPBE": -0.53, "PBEsol": -0.53}], "agreement": {"margin": 0.1, "all methods": {"on_each_member's_sign": {"agree": 3, "disagree": 0}, "on_each_pair's_order": {"agree": 3, "disagree": 0}}, "RPBE against r²SCAN": {"on_each_member's_sign": {"agree": 3, "disagree": 0}, "on_each_pair's_order": {"agree": 3, "disagree": 0}, "mean_difference": -0.00667, "mean_absolute_difference_as_percent_of_the_mean_size": 6.3, "mean_absolute_difference_in_changes_between_members_as_percent_of_their_mean_size": 7.9}, "PBEsol against r²SCAN": {"on_each_member's_sign": {"agree": 3, "disagree": 0}, "on_each_pair's_order": {"agree": 3, "disagree": 0}, "mean_difference": -0.00333, "mean_absolute_difference_as_percent_of_the_mean_size": 5.5, "mean_absolute_difference_in_changes_between_members_as_percent_of_their_mean_size": 6.7}}}]}